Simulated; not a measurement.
{"formula": "K2PdTeSe", "space_group": "Imm2", "property": "band gap", "method": {"name": "HSE06, without phonons or spin–orbit coupling, but for the values that name the coupling", "program": "dft", "known_error": "In our tests on nine compounds of Pd, Pt or Ir without moments, none an oxide, fluoride or chloride, HSE06 missed the measured gap by 0.3 eV on average, either way."}, "notes": ["HSE06's band edges were sought on its k-mesh, at points where the ground state's bands lie at or near their edges, and where its own levels pointed to a narrower gap. So a place that symmetry doesn't fix is usually taken from those bands, and is only rough.", "The change that spin–orbit coupling makes to the gap is from HSE06 made self-consistent with it.", "Coordinates of k are in the reciprocal axes of the conventional cell."], "values": {"band_gap_eV": 1.26, "gap_type": "indirect", "valence_top_at": "near k = (0.05, 0, 0)", "conduction_bottom_at": "near k = (0.27, 0, 0.5)", "least_direct_gap_eV": 2.12, "least_direct_gap_at": "near k = (0.25, 0, 0.51)", "band_gap_with_spin_orbit_eV": 1.12, "least_direct_gap_with_spin_orbit_eV": 2.02}, "structure": {"cell": {"a": 3.868, "b": 9.914, "c": 7.62}, "sites": [["K", "4d", 0, 0.1971, 0], ["Pd", "2a", 0, 0, 0.4733], ["Te", "2b", 0, 0.5, 0.2066], ["Se", "2b", 0, 0.5, 0.7603]], "relaxed_in": "r²SCAN+rVV10", "starting_structure": "a calculated one from the Open Quantum Materials Database"}, "ground_state": {"method": "r²SCAN+rVV10", "program": "dft", "energy_above_hull_meV_per_atom": 14, "band_gap_eV": 0.9, "band_gap_with_spin_orbit_eV": 0.77, "magnetic_order": "none"}, "run_times": {"this_property": ["HSE06 single point with band energies, 2 runs (5 atoms): 14 s (45 k-points, bands at 4 k-points) and 22 s (135 k-points, bands at 9 k-points) on 16 vCPUs.", "HSE06+SOC single point with band energies (5 atoms, 45 k-points, bands at 4 k-points): 1.8 min on 16 vCPUs (Intel Xeon).", "Together these used 39 vCPU-minutes."]}}